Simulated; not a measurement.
{"formula": "CuMg14FeO16", "space_group": "Pmmm", "property": "magnetic ground state among collinear orders", "method": {"name": "r²SCAN+U (U = 2.5 eV on Fe)", "program": "dft", "known_error": "On oxides and halides with a U in our tests, it told rightly whether a magnet has a net moment or is an antiferromagnet in 158 of 184, missed measured ordered moments by 0.3 μB on average, and gave an order to 10 of 11 that really have none. Its competing phases and elements may have used any of our builds. Put on one zero, their energies agreed within 0.13 meV per atom in nine of ten, but about one magnetic run in fifty ended in another state."}, "notes": ["The moments are spins alone, and a site's is that within a sphere whose radius is about 0.4 of its atom's shortest bond.", "A label such as O1 counts that element's sites, in the structure's order.", "The polarisation is averaged over about 0.1 eV.", "Moments that are too large can reverse the polarisation's sign, as they do in iron.", "r²SCAN binds monovalent Cu in oxides too weakly against divalent Cu and the metal, by about 0.1 eV for each Cu atom in our test against measurement. So it makes Cu₂O unstable against CuO and Cu, though the real one is stable."], "caution": "Some of these results are doubtful; see the notes after them.", "values": {"magnetic_order": "ferrimagnetic", "kind_of_order_is_decided_in_this_method": false, "net_moment_μB_per_formula_unit": 3.62, "magnetisation_T": 0.14, "site_moments_μB": {"Cu": -0.45, "Fe": 3.58, "O1": -0.09, "O2": 0.1, "O6": 0.05, "O7": 0.05}, "spin_polarisation_at_fermi_level_percent": 20, "list_of_orders": [{"order": "parallel spins on Fe with Cu opposed", "energy_meV_per_magnetic_atom": 0}, {"order": "spins opposed in none of the Fe–Fe pairs at 4.20 Å and half at 8.45 Å", "energy_meV_per_magnetic_atom": 0.1}, {"order": "spins opposed in none of the Fe–Fe pairs at 4.20 Å and all at 8.45 Å", "energy_meV_per_magnetic_atom": 15.6}, {"order": "spins opposed in none of the Fe–Fe pairs at 4.20 Å and 1/4 at 8.45 Å", "energy_meV_per_magnetic_atom": 23}, {"order": "spins opposed in all of the Fe–Fe pairs at 4.20 Å and all at 8.45 Å", "energy_meV_per_magnetic_atom": 55}]}, "structure": {"cell": {"a": 4.201, "b": 8.446, "c": 8.447}, "sites": [["Cu", "1a", 0, 0, 0], ["Mg", "1e", 0, 0.5, 0], ["Mg", "1g", 0, 0.5, 0.5], ["Mg", "2o", 0.5, 0.2488, 0], ["Mg", "2p", 0.5, 0.2511, 0.5], ["Mg", "2s", 0.5, 0, 0.2473], ["Mg", "2t", 0.5, 0.5, 0.2494], ["Mg", "4u", 0, 0.2503, 0.2485], ["Fe", "1c", 0, 0, 0.5], ["O", "1b", 0.5, 0, 0], ["O", "1d", 0.5, 0, 0.5], ["O", "1f", 0.5, 0.5, 0], ["O", "1h", 0.5, 0.5, 0.5], ["O", "2m", 0, 0.2543, 0], ["O", "2n", 0, 0.2553, 0.5], ["O", "2q", 0, 0, 0.2611], ["O", "2r", 0, 0.5, 0.2498], ["O", "4v", 0.5, 0.2487, 0.2499]], "relaxed_in": "r²SCAN+U (U = 2.5 eV on Fe)", "starting_structure": "a calculated one from the Materials Project"}, "ground_state": {"method": "r²SCAN+U", "program": "dft", "energy_above_hull_meV_per_atom": 35}, "notes_on_the_results": {"notes": ["By their coarse meshes of k-points, the list's energies can be several meV off.", "The magnetic order is undecided, since the lowest states are too close to rank with confidence. One of them has opposed spins and no net moment, and the values are for another. The pairs that O bridges at over 140° are Cu–O–Cu at 4.20 Å (180°), all parallel; Fe–O–Fe at 4.20 Å (180°), all parallel; and Cu–O–Fe at 4.22 Å (180°), all opposed.", "This is the lowest state found from 16 collinear starts. The list's distances and energies, per Fe, are from rougher runs with fewer k-points, on the structure relaxed from parallel spins. With the full k-points, and relaxed only where that promised a gain, the best other state whose large spins aren't parallel lies 0.2 meV per Fe higher. The list leaves out further states, from +8.3 up.", "The electrons with a U may settle in several states, and this is the lowest that a search found in this cell.", "The ground state's Fermi level lies about 0.8 eV below a gap of about 1.4 eV, with 1 hole between them for every 32 atoms. It isn't a half-metal: the minority spin has a gap of 2.06 eV, but the Fermi level lies 0.15 eV below it.", "The crystal comes out as a metal with its U, which suits insulators: a U favours moments, and an order of charges or orbitals that would open a gap can be missed."]}}